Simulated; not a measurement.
{"formula": "Ag2PtI6", "space_group": "P-31m", "property": "band gap", "method": {"name": "HSE06, without phonons or spin–orbit coupling, but for the values that name the coupling", "program": "dft", "known_error": "In our tests on nine compounds of Pd, Pt or Ir without moments, none an oxide, fluoride or chloride, HSE06 missed the measured gap by 0.3 eV on average, either way."}, "notes": ["The change that spin–orbit coupling makes to the gap is from HSE06 made self-consistent with it."], "values": {"band_gap_eV": 1.26, "gap_type": "indirect", "valence_top_at": "M", "conduction_bottom_at": "L", "least_direct_gap_eV": 1.38, "least_direct_gap_at": "M", "band_gap_with_spin_orbit_eV": 1.11, "least_direct_gap_with_spin_orbit_eV": 1.37}, "structure": {"cell": {"a": 7.253, "c": 6.808}, "sites": [["Ag", "2c", "1/3", "2/3", 0], ["Pt", "1a", 0, 0, 0], ["I", "6k", 0.3, 0, 0.2335]], "relaxed_in": "r²SCAN+rVV10", "starting_structure": "a calculated one, made by putting other elements into a structure from the Materials Project or the Crystallography Open Database and relaxing it with the learned potential PET-OMat"}, "ground_state": {"method": "r²SCAN+rVV10", "program": "dft", "energy_above_hull_meV_per_atom": 7, "band_gap_eV": 0.59, "band_gap_with_spin_orbit_eV": 0.5, "magnetic_order": "none"}, "run_times": {"this_property": ["HSE06 single point with band energies (9 atoms, 4×4×4 k-mesh, bands at 3 k-points): 63 s on 16 vCPUs (Intel Xeon).", "HSE06 single point with band energies (9 atoms, 12 k-points, bands at 2 k-points): 12 s on 16 vCPUs (Intel Xeon).", "HSE06+SOC single point with band energies (9 atoms, 12 k-points, bands at 2 k-points): 1.8 min on 16 vCPUs (Intel Xeon).", "Together these used 49 vCPU-minutes."]}}